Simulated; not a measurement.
{"formula": "Sc3PTe2", "space_group": "C2/c", "property": "plasma frequency and Fermi velocity", "method": {"name": "r²SCAN", "program": "The DFT code and BoltzTraP2 26.3.1", "known_error": "In our tests on 28 metals, its plasma frequencies missed the measured ones by 13% in the median and were mostly too high, most of all in the magnets Fe and FeSn, at 1.7 and 2.6 times the measured."}, "notes": ["BoltzTraP2 interpolated the bands from 4906 irreducible k-points. The sums over the Fermi surface are at 300 K, without spin–orbit coupling. The plasma frequency is Drude's, unscreened. All electrons are taken to have one mean free path λ, which isn't calculated. Correlations that make electrons heavier are left out."], "values": {"plasma_frequency_eV": 3.17, "rms_fermi_velocity_1e5_m_per_s": 3.77, "resistivity_times_mean_free_path_1e-16_ohm_m2": 19.9, "lowest_plasma_frequency_eV": 2.28, "highest_plasma_frequency_eV": 3.89, "resistivity_times_mean_free_path_along_best_axis_1e-16_ohm_m2": 14.3, "resistivity_times_mean_free_path_along_worst_axis_1e-16_ohm_m2": 33.6}, "structure": {"cell": {"a": 7.109, "b": 12.028, "c": 6.916, "beta": 109.91}, "sites": [["Sc", "4c", 0.25, 0.25, 0], ["Sc", "8f", 0.1994, 0.0692, 0.4948], ["P", "4e", 0, 0.9095, 0.25], ["Te", "4e", 0, 0.2606, 0.25], ["Te", "4e", 0, 0.5795, 0.25]], "relaxed_in": "r²SCAN", "starting_structure": "a calculated one from the Alexandria database"}, "ground_state": {"method": "r²SCAN", "program": "dft", "energy_above_hull_meV_per_atom": 71, "magnetic_order": "none"}, "notes_on_the_results": {"notes": ["The plasma frequency is 3.89 eV at 10° from the normal to the ab plane, 3.13 along b and 2.28 at 10° from a, with a root mean square of 3.17. On their own k-mesh, these sums have 0.63 states per eV and atom at the Fermi level.", "The resistivity times λ is 14.3 × 10⁻¹⁶ Ω m² at 8° from the normal to the ab plane, 19.5 along b and 33.6 at 8° from a, with a harmonic mean of 19.9.", "The remaining notes are on the crystal's structure and ground state.", "Another structure of this formula, one from Alexandria in space group C2/m, lies 35 meV per atom below the crystal."]}, "run_times": {"this_property": ["r²SCAN single point with band energies, 11 runs (12 atoms, 180 k-points): from 15 s (bands at 88 k-points) to 4.9 min (bands at 1,642 k-points) on 16 vCPUs (Intel Xeon), summing to 16 min.", "BoltzTraP2, band interpolation and Boltzmann transport, 4 runs (12 atoms): from 3 s (4 bands, 88 irreducible k-points) to 12 s (5 bands, 1,642 irreducible k-points) on 4 vCPUs (Intel Xeon), summing to 22 s.", "BoltzTraP2, band interpolation and Boltzmann transport (12 atoms, 5 bands, 4,906 irreducible k-points): 63 s on 32 vCPUs (AMD EPYC).", "Together these used 4.9 vCPU-hours."]}}